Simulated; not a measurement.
{"title": "Selective deposition: binding and first reactions of HCOOH [formic acid] on bare TiN(100)", "notation": "A star marks what is bound to the surface.", "series": [{"series": "Selective deposition: HCOOH [formic acid] on each surface", "what_changes": "the surface"}, {"series": "Selective deposition: each inhibitor on bare TiN(100)", "what_changes": "the inhibitor"}], "method": {"slab": "The slab was cut from the bulk crystal, with 4 atomic layers. The lowest 2 are held at the bulk's places. For this record DFT relaxed all but the 52 held atoms of the slab's 104 (Ti₅₂N₅₂), in a periodic cell of 10.77 by 10.77 Å at 90° (1.16 nm²) that is 25 Å high.", "dft": "Plane-wave PAW DFT, with a cutoff of 540 eV (around which the plane waves fade out), a 3×3 mesh of k-points centred on Γ, Gaussian smearing of 0.2 eV and a dipole correction. Each gas is one molecule in a box, at the same cutoff. Structures were converged on r²SCAN+rVV10's own forces, to 0.03 eV/Å unless a doubt says otherwise, by our optimiser, in which a learned potential only chooses the next point. Each energy is then a single point with a search for lower electronic states, magnetic ones included. The values in optB88-vdW, rev-vdW-DF2 and RPBE are such single points on r²SCAN+rVV10's structures, and not those methods' own minima or saddles. RPBE has no dispersion term, so can put a state that dispersion binds, as it does a large adsorbed molecule, far too high.", "search_for_poses": "Poses of the whole molecule were proposed by the learned potential PET-MAD-S 1.6.0 and another learned potential, from 208 starts and by brief heating. DFT relaxed 6 of the lowest. The bound state is the lowest that stayed whole, of those and of the reactions' own starts, and a lower one may exist.", "search_for_reactions": "The sorts of reaction were chosen by rule, from the molecule's groups and the face's sites. Each was searched with the potential PET-MAD (PET-MAD-S 1.6, learned from r²SCAN without spin), with D3(BJ) added, from many docked starts at a few sites of each kind and from the lowest poses, by climbing from half-made bonds and by driving them. DFT followed the likeliest paths of the likeliest sorts, going by their tops and by how firmly their products are held. A product is its own path's, and a lower one may lie at another site. A saddle has a negative curvature in DFT, and was followed down on both sides. No barrier was searched for between the gas, the bound state and a path's own start. A lower path, or another reaction altogether, may exist.", "warnings": "The optimiser's points go through the program's interface for dynamics, which can warn of a trajectory's energy whenever the search jumps to an unrelated structure. A real change of electronic state at a given structure shows against its single point, and is then listed as a doubt.", "states": "All of these are r²SCAN+rVV10's, unless a key names another method. An atom's number is its place in the cell, and a bonded neighbour is any atom within about 1.3 times the sum of the covalent radii, which at a saddle can be a mere contact. Energies count from the surface before the step, with any arriving gas far away. An imaginary wavenumber is from DFT's curvature along a direction that the optimiser's model gave, so its size is a lower limit. Where a molecule has no bound empty level, its LUMO is a state of its box. A d band's centre is taken from 10 eV below the Fermi level to 5 eV above. The dipole is the whole cell's, and is positive where its positive end is on top. Lists of vibrations hold the other atoms still, and so can give a smaller imaginary one. Positions are those of the molecule and the atoms that hold it, with the vacuum along +z."}, "known_errors": ["This method's transition states missed our check against measurements: r²SCAN+rVV10 put 18 of 19, mostly of small molecules on silicon and metals, lower against the gas than experiments do, and was off by 0.38 eV on average (76% of their mean size, or 3.7 decades in a rate at 250 °C), and rev-vdW-DF2 by 0.30 eV (59%). A second check judged r²SCAN+rVV10's mean errors by pass marks that we fixed beforehand. Its measurements are mostly of small molecules, and its desorptions mostly of weakly bound ones, near 200 K. The 55 free-energy barriers to desorption from metals were 22% off, mostly too high, which passes, but is no better than guessing one value for all (rev-vdW-DF2 was 30% off, mostly too low, and misses). Without Au and Ag r²SCAN+rVV10's error is 32%, which would miss. The 31 on bare oxides and graphite were 18% off, which passes (rev-vdW-DF2 was 29% off, and misses). The 20 prefactors of desorption were 1.5 decades off, mostly too high, which only just passes, but is no better than guessing one value for all. The 16 free-energy barriers to a first reaction on metals were 26% off, mostly too low, which misses (rev-vdW-DF2 was 26% off, mostly too low, and misses). The 14 free-energy barriers to a layer's decomposition on metals were 51% off, mostly too high, which misses, and is no better than guessing one value for all (rev-vdW-DF2 was 50% off, and misses). The worst was four times too high, in a perfect layer that left its fragments no free site, and 3 more layers gave no value. The 10 chances that a precursor reacts at a collision were 4.2 decades off, too high in 8, which misses, and is no better than guessing one value for all (rev-vdW-DF2 was 4.0 decades off, too high in 8, and misses). About half of those references are our estimates from the dose that saturates a face, whereas the calculation is for its best site. The 12 chances that H₂ or CH₄ reacts at a collision with a metal were 1.6 decades off, too high in 12, which passes (rev-vdW-DF2 was 1.0 decades off, too high in 10, and passes). The 43 full layers' densities were 27% off, which misses. On metals the outcome was right for 42 of 43 molecules that react on heating, and 18 of 27 that leave whole, which misses. Another 5 of its slowest cases hadn't ended. No rate was checked for a precursor of Mo, Ru or Hf, on a native oxide, or for any precursor on a layer.", "In r²SCAN+rVV10, 39 bound states moved by 0.02 eV on average (1% of the binding), and by 0.2 eV at most. The tops of 34 fastest reactions moved by 0.11 eV (11% of the barrier): four were lower by 0.1 to 0.5 eV, and three were higher, the worst by 0.8 and 1.2 eV. Once a slower reaction's top fell by 0.5 eV, which made it the fastest. Both searches share their potentials and their rules for sites, so they can miss the same path.", "Outside the rates, energies are electronic ones, extrapolated to no smearing, with no zero-point, thermal or entropy terms and no spin–orbit coupling. They hold for this slab and coverage, and the slab's size wasn't varied for this case.", "The face is one ideal slab, without steps, defects or impurities other than any that its description names, and it carries one such molecule in each cell.", "These are calculated steps on ideal slabs, and no forecast of whether or where a film grows, even where the methods agree. A rule that we built on such steps called 22 of 50 published cases of selective deposition rightly (44%), where always saying “no selectivity” gets 25."], "binding": {"value": {"quantity": "adsorption energy, which is negative where it binds. With its sign turned it's the barrier to desorption, if none lies in the way of adsorption", "eV": {"r²SCAN+rVV10": -1.17, "optB88-vdW": -1.07, "rev-vdW-DF2": -1.0, "RPBE": -0.36}, "agreement": "The slab's 3 methods with dispersion agree on the sign, and span 0.17 eV, or 15% of r²SCAN+rVV10's value. RPBE, without dispersion, has the same sign as r²SCAN+rVV10."}, "relaxed_poses_above_the_lowest_in_r²SCAN+rVV10_eV": "0.00 (it reacted), 0.71, 0.88 (it reacted), 1.15, 1.16, 1.18 (it reacted). These are the relaxations' own energies, before any search for a lower magnetic state.", "held_by": "1 bond between its O and the face's Ti and 1 hydrogen bond between its H and the face's N", "shortest_distances_Å": {"its O to the face's Ti": 2.18, "its H to the face's N": 1.5}, "its_most_stretched_bond": "O–H, by 12%", "states": {"the surface alone": {"bonded_neighbours_Å": {"Ti84": "N71 2.00, N97 2.12, N93 2.12, N92 2.12, N96 2.12", "N92": "Ti80 2.12, Ti83 2.12, Ti84 2.12, Ti79 2.12, Ti58 2.16"}, "bader_charges_e": {"Ti84": 1.84, "N92": -1.78}, "work_function_eV": 2.79, "d_band_centres_from_the_fermi_level_eV": {"Ti84": 0.6}, "dipole_e_Å": -0.14}, "the free molecule": {"bonded_neighbours_Å": {"O105": "H108 0.97, C106 1.34", "O107": "C106 1.20", "H108": "O105 0.97"}, "bader_charges_e": {"O105": -1.15, "O107": -1.21, "H108": 0.59}, "homo_lumo_gap_eV": {"r²SCAN+rVV10": 6.06}}, "the bound molecule": {"bonded_neighbours_Å": {"Ti84": "N97 2.08, N71 2.09, N96 2.13, N93 2.13, N92 2.18, O107 2.18", "N92": "Ti79 2.15, Ti80 2.16, Ti83 2.16, Ti84 2.18, Ti58 2.18", "O105": "H108 1.08, C106 1.29", "O107": "C106 1.23, Ti84 2.18", "H108": "O105 1.08"}, "bader_charges_e": {"Ti84": 1.91, "N92": -1.81, "O105": -1.23, "O107": -1.27, "H108": 0.59, "sum over the atoms from the gas": -0.13}, "work_function_eV": 2.68, "dipole_e_Å": -0.08}}, "vibrations": {"method": "r²SCAN+rVV10, harmonic, with imaginary wavenumbers written as negative", "moving_atoms": "CH2NO2", "zero_point_energy_less_the_reactants_eV": -0.03, "wavenumbers_per_cm": [3049, 1814, 1575, 1429, 1340, 1279, 1121, 1020, 724, 479, 466, 409, 299, 273, 178, 124, 95, 36]}, "positions_Å": "Ti58 0.43 8.70 10.26; N71 2.49 9.11 10.25; Ti79 -1.70 8.28 12.23; Ti80 -0.01 10.81 12.23; Ti83 0.83 6.59 12.23; Ti84 2.53 9.12 12.34; N92 0.40 8.70 12.44; N93 2.07 11.20 12.38; N96 2.90 7.02 12.38; N97 4.57 9.53 12.37; O105 0.49 8.70 15.02; C106 1.72 8.96 15.33; O107 2.63 9.15 14.52; H108 0.41 8.69 13.94; H109 1.92 9.00 16.41"}, "reactions": [{"sort": "scission of its O–H bond at the face's N", "equation": "HCOOH → O₂CH* + H*, by O–H scission, with the H going to the face's N", "reacting_bonds": {"where_the_path's_search_began": "with the molecule's H brought to an N atom bonded to five Ti, and its O to a Ti atom bonded to five N", "bonds_to_form": ["H108–N102"], "bonds_to_break": ["O105–H108"], "pairs_that_the_search_drew_together": ["O107–Ti80"]}, "outcome": "One saddle was found on the path.", "values": [{"quantity": "barrier, from the bound molecule to the highest saddle", "eV": {"r²SCAN+rVV10": 0.0, "optB88-vdW": 0.01, "rev-vdW-DF2": 0.01, "RPBE": 0.01}, "agreement": "The slab's 3 methods with dispersion span 0.01 eV."}, {"quantity": "energy of the highest saddle, from the reactants apart", "eV": {"r²SCAN+rVV10": -1.17, "optB88-vdW": -1.06, "rev-vdW-DF2": -1.0, "RPBE": -0.34}, "agreement": "The slab's 3 methods with dispersion agree on the sign, and span 0.17 eV, or 15% of r²SCAN+rVV10's value. RPBE, without dispersion, has the same sign as r²SCAN+rVV10."}, {"quantity": "reaction energy with all the products on the surface, from the reactants apart", "eV": {"r²SCAN+rVV10": -1.89, "optB88-vdW": -1.7, "rev-vdW-DF2": -1.58, "RPBE": -0.78}, "agreement": "The slab's 3 methods with dispersion agree on the sign, and span 0.31 eV, or 16% of r²SCAN+rVV10's value. RPBE, without dispersion, has the same sign as r²SCAN+rVV10."}], "states": [{"state": "the path's start", "is": "a minimum", "energy_eV": -1.17, "lengths_Å": {"H108–N102": 1.48, "O105–H108": 1.09, "O107–Ti80": 2.18}, "bonded_neighbours_Å": {"Ti80": "N93 2.08, N67 2.09, N92 2.13, N94 2.13, N102 2.18, O107 2.18", "N102": "Ti89 2.15, Ti81 2.16, Ti79 2.16, Ti54 2.17, Ti80 2.18", "O105": "H108 1.09, C106 1.29", "O107": "C106 1.23, Ti80 2.18", "H108": "O105 1.09"}, "bader_charges_e": {"Ti80": 1.91, "N102": -1.81, "O105": -1.23, "O107": -1.27, "H108": 0.59, "sum over the atoms from the gas": -0.14}, "work_function_eV": 2.69, "dipole_e_Å": -0.09}, {"state": "the saddle", "is": "a saddle", "energy_eV": -1.17, "lengths_Å": {"H108–N102": 1.43, "O105–H108": 1.12, "O107–Ti80": 2.17}, "angles_deg": {"O105–H108–N102": 177}, "imaginary_wavenumber_per_cm": 138, "bonded_neighbours_Å": {"Ti80": "N93 2.08, N67 2.10, N94 2.13, N92 2.13, N102 2.19, O107 2.17", "N102": "Ti89 2.15, Ti81 2.16, Ti79 2.17, Ti54 2.18, Ti80 2.19", "O105": "H108 1.12, C106 1.29", "O107": "C106 1.23, Ti80 2.17", "H108": "O105 1.12"}, "bader_charges_e": {"Ti80": 1.91, "N102": -1.81, "O105": -1.23, "O107": -1.27, "H108": 0.58, "sum over the atoms from the gas": -0.15}, "work_function_eV": 2.73, "dipole_e_Å": -0.12}, {"state": "the path's end", "is": "a minimum", "energy_eV": -1.89, "lengths_Å": {"H108–N102": 1.02, "O105–H108": 2.23, "O107–Ti80": 2.14}, "bonded_neighbours_Å": {"Ti80": "N93 2.02, N67 2.09, N92 2.12, N94 2.15, N102 2.26, O107 2.14", "N102": "H108 1.02, Ti81 2.20, Ti89 2.20, Ti54 2.23, Ti80 2.26, Ti79 2.26", "O105": "C106 1.26, Ti79 2.14", "O107": "C106 1.26, Ti80 2.14", "H108": "N102 1.02"}, "bader_charges_e": {"Ti80": 1.94, "N102": -1.67, "O105": -1.27, "O107": -1.27, "H108": 0.37, "sum over the atoms from the gas": -0.42}, "work_function_eV": 2.93, "dipole_e_Å": -0.25, "other_bonds_since_the_reactants": "Ti79–O105 formed"}], "vibrations_at_its_top": {"method": "r²SCAN+rVV10, harmonic, with imaginary wavenumbers written as negative", "moving_atoms": "CH2NO2", "zero_point_energy_less_the_reactants_eV": -0.07, "wavenumbers_per_cm": [3038, 1706, 1480, 1408, 1297, 1162, 1060, 1026, 723, 474, 464, 336, 295, 279, 129, 117, 41, -46]}, "positions_Å": {"the saddle": "Ti54 -2.05 -0.41 10.26; N67 0.00 0.00 10.25; Ti79 -1.65 -2.53 12.23; Ti80 0.05 0.01 12.34; Ti81 -2.49 1.70 12.23; Ti89 -4.19 -0.83 12.23; N92 0.42 -2.09 12.38; N93 2.09 0.42 12.37; N94 -0.42 2.09 12.38; N102 -2.09 -0.42 12.44; O105 -1.95 -0.62 14.98; C106 -0.74 -0.34 15.30; O107 0.16 -0.02 14.51; H108 -2.05 -0.52 13.87; H109 -0.52 -0.40 16.38", "the path's end": "Ti54 -2.06 -0.42 10.21; N67 0.00 0.00 10.27; Ti79 -1.63 -2.59 12.36; Ti80 0.10 0.00 12.36; Ti81 -2.50 1.77 12.22; Ti89 -4.26 -0.84 12.22; N92 0.45 -2.10 12.30; N93 2.08 0.41 12.40; N94 -0.42 2.08 12.38; N102 -2.12 -0.38 12.44; O105 -1.37 -2.24 14.46; C106 -0.67 -1.36 15.01; O107 -0.11 -0.37 14.46; H108 -2.11 -0.39 13.46; H109 -0.54 -1.44 16.10"}}, {"sort": "scission of one of its C–H bonds on the face's metal atoms", "equation": "HCOOH → CHO₂* + H*, by C–H scission, on the face's metal atoms", "reacting_bonds": {"where_the_path's_search_began": "at a C bonded to one H and two O, over one Ti atom", "bonds_to_break": ["C106–H109"], "pairs_that_the_search_drew_together": ["H109–Ti82", "C106–Ti82"]}, "outcome": "One saddle was found on the path. The product has a lower form, which a learned potential found and DFT relaxed, and the way to it wasn't calculated. The reaction energy is that form's.", "doubts": ["Some of these results are doubtful; see the notes after them."], "values": [{"quantity": "barrier, from the bound molecule to the highest saddle", "eV": {"r²SCAN+rVV10": 1.07, "optB88-vdW": 1.13, "rev-vdW-DF2": 1.2, "RPBE": 1.24}, "agreement": "The slab's 3 methods with dispersion span 0.13 eV, or 12% of r²SCAN+rVV10's value."}, {"quantity": "energy of the highest saddle, from the reactants apart", "eV": {"r²SCAN+rVV10": -0.1, "optB88-vdW": 0.06, "rev-vdW-DF2": 0.2, "RPBE": 0.89}, "agreement": "The slab's 3 methods with dispersion disagree on the sign, and span 0.30 eV, about a value near zero. RPBE, without dispersion, has the opposite sign to r²SCAN+rVV10."}, {"quantity": "reaction energy with all the products on the surface, from the reactants apart", "eV": {"r²SCAN+rVV10": -0.68, "optB88-vdW": -0.5, "rev-vdW-DF2": -0.32, "RPBE": 0.35}, "agreement": "The slab's 3 methods with dispersion agree on the sign, and span 0.36 eV, or 53% of r²SCAN+rVV10's value. RPBE, without dispersion, has the opposite sign to r²SCAN+rVV10."}], "states": [{"state": "the saddle", "is": "a saddle", "energy_eV": -0.1, "lengths_Å": {"C106–H109": 1.8, "H109–Ti82": 1.78, "C106–Ti82": 2.13}, "imaginary_wavenumber_per_cm": 189, "bonded_neighbours_Å": {"Ti82": "H109 1.78, N104 2.11, N95 2.18, N94 2.18, N103 2.22, N69 2.39, C106 2.13", "C106": "O107 1.27, O105 1.35, Ti82 2.13", "H109": "Ti82 1.78"}, "bader_charges_e": {"Ti82": 1.88, "C106": 1.21, "H109": -0.33, "sum over the atoms from the gas": -1.0}, "work_function_eV": 3.13, "dipole_e_Å": -0.37, "other_bonds_since_the_reactants": "Ti91–O107 formed"}, {"state": "the settled product", "bonded_neighbours_Å": {"Ti82": "N94 2.12, N95 2.13, N104 2.14, N103 2.14, N69 2.15, C106 2.25", "C106": "O107 1.26, O105 1.33, Ti82 2.25", "H109": "Ti83 1.75"}, "bader_charges_e": {"Ti82": 1.91, "C106": 1.21, "H109": -0.52}, "work_function_eV": 3.41, "dipole_e_Å": -0.56}], "notes_on_the_results": {"doubts": ["Its top has no imaginary vibration among the atoms that were moved, so it's very flat, or needs more of the face to move."]}}], "other_sorts_that_were_searched": [{"sort": "scission of its O–H bond on the face's metal atoms", "equation": "HCOOH → O₂CH* + H*, by O–H scission, on the face's metal atoms", "outcome": "The potential found no path."}, {"sort": "scission of one of its C–H bonds at the face's N", "equation": "HCOOH → CHO₂* + H*, by C–H scission, with the H going to the face's N", "outcome": "The potential ranked it behind those above, so DFT didn't follow it."}], "rates": {"about": "Rates are by transition-state theory, from each named method's energies on r²SCAN+rVV10's structures, with a value for each temperature. The spread is the range of the methods' logarithms. rev-vdW-DF2 and optB88-vdW are close kin, so their agreement shows little. Gases are ideal, with their translation, rigid rotation, symmetry number and spin. Calculated vibrations are r²SCAN+rVV10's harmonic ones, of the whole molecule and of the surface's light atoms that it engages. A small imaginary one counts as real, and any under 50 cm⁻¹ is raised to that. Estimated vibrations come from a rule of ours, which turns a gas's rigid motions into soft vibrations and is fitted to calculated ones, so their prefactors are only typical ones. On 919 calculated states, most of them outside that fit, it misses the free energy's thermal part by 12% on average (about 13-fold in a rate at 280 °C), and by far more with bulky ligands, so it's shifted to match a like calculated state where there is one. Every site is taken to cover 0.2 nm², to match the calculated one, to ignore its neighbours and to trap each molecule that strikes it while it's empty. Desorption follows from that by detailed balance. “At once” marks a constant over kT/h, about 10¹³ s⁻¹, where this theory fails and no spread is given. A reaction's rate is how fast an unreacted site is converted for good, if that were its only reaction. A product can fall back until its by-product leaves, or until a further step uses it up, which is assumed to take a second. Only the time that a site spends unreacted is counted, so a rate can exceed that step's. An H atom that splits off an arriving molecule on a metal is assumed not to return. The rate includes the wait for a molecule, so it can't exceed the collisions, and methods that all reach that limit may still differ on the barrier. Tunnelling, other conformers and a weakly bound molecule's free gliding are left out, so the spread isn't the whole error. These are single steps on an ideal face, and not rates of growth.", "celsius": [150, 250, 350, 450], "gas_pressure_Pa": 10, "log10_collisions_with_a_site_per_second": [4.6, 4.5, 4.5, 4.5], "the_whole_molecule": {"vibrations": "calculated", "entropy_of_adsorption_J_per_mol_K_at_250_C_and_1_bar": -169, "desorption": {"log10_prefactor_per_second_at_250_C": 17.1, "arrhenius_activation_energy_eV_at_250_C": {"r²SCAN+rVV10": 1.15, "rev-vdW-DF2": 0.98, "optB88-vdW": 1.04}, "log10_rate_constant_per_second": {"r²SCAN+rVV10": [3.4, 6.1, 7.8, 9.1], "rev-vdW-DF2": [5.4, 7.7, 9.2, 10.3], "optB88-vdW": [4.7, 7.1, 8.7, 9.8], "spread": [2.0, 1.6, 1.4, 1.2]}}, "log10_share_of_sites_taken_if_it_did_not_react": {"r²SCAN+rVV10": [0.0, -1.6, -3.3, -4.6], "rev-vdW-DF2": [-0.9, -3.2, -4.7, -5.8], "optB88-vdW": [-0.4, -2.6, -4.2, -5.4], "spread": [0.9, 1.6, 1.4, 1.2]}}, "reactions": [{"equation": "HCOOH → O₂CH* + H*, by O–H scission, with the H going to the face's N", "note": "By r²SCAN+rVV10 at 350 °C its product mostly falls back, so its rate rests on the assumed further step, and would be higher if that is quicker.", "vibrations": "calculated", "over_its_transition_state_from_the_bound_molecule": {"log10_prefactor_per_second_at_250_C": 12.7, "log10_rate_constant_per_second": {"r²SCAN+rVV10": ["at once", 13.0, 12.9, 12.9], "rev-vdW-DF2": ["at once", 12.9, 12.9, 12.9], "optB88-vdW": ["at once", 12.9, 12.9, 12.9], "spread": [null, 0.1, 0.0, 0.0]}}, "log10_reverse_rate_constant_per_second": {"r²SCAN+rVV10": [5.4, 6.9, 7.9, 8.6], "rev-vdW-DF2": [7.0, 8.2, 9.0, 9.6], "optB88-vdW": [6.4, 7.7, 8.6, 9.2], "spread": [1.6, 1.3, 1.1, 1.0]}}, {"equation": "HCOOH → CHO₂* + H*, by C–H scission, on the face's metal atoms", "note": "By r²SCAN+rVV10 at 150 °C its H could return within a second, so its rate holds only if that H is carried off.", "vibrations": "calculated and estimated", "over_its_transition_state_from_the_bound_molecule": {"log10_prefactor_per_second_at_250_C": 12.7, "arrhenius_activation_energy_eV_at_250_C": {"r²SCAN+rVV10": 1.05, "rev-vdW-DF2": 1.17, "optB88-vdW": 1.1}, "log10_rate_constant_per_second": {"r²SCAN+rVV10": [0.3, 2.7, 4.3, 5.4], "rev-vdW-DF2": [-1.2, 1.4, 3.2, 4.6], "optB88-vdW": [-0.4, 2.1, 3.8, 5.1], "spread": [1.5, 1.3, 1.1, 0.8]}}, "log10_reverse_rate_constant_per_second": {"r²SCAN+rVV10": [5.4, 6.8, 7.8, 8.5], "rev-vdW-DF2": [6.1, 7.4, 8.3, 8.9], "optB88-vdW": [5.5, 7.0, 7.9, 8.6], "spread": [0.7, 0.6, 0.5, 0.4]}, "log10_chance_that_a_colliding_molecule_reacts_before_it_leaves": {"r²SCAN+rVV10": [-3.2, -3.4, -3.6, -3.6], "rev-vdW-DF2": [-6.7, -6.3, -5.9, -5.7], "optB88-vdW": [-5.1, -5.0, -4.9, -4.8], "spread": [3.5, 2.9, 2.3, 2.1]}}]}, "run_times": ["placing of the adsorbate's starts, by geometry alone: 3 s on 4 vCPUs (Intel Xeon).", "relaxations with a learned potential, and not DFT, 2 runs (109 atoms): 3 to 28 s each on one shared H100.", "anneals by molecular dynamics, and relaxations with a learned potential, and not DFT, 3 runs (109 atoms): 22 to 76 s each on one shared H100.", "search for poses with the learned potential PET-MAD-S 1.6.0 and D3 (109 atoms): 706 s on 16 vCPUs (AMD EPYC).", "r²SCAN+rVV10 relaxation, with the learned potential PET-MAD choosing the steps, 8 runs (104 to 109 atoms): 124 to 2,458 s each on 16 vCPUs (AMD EPYC, Intel Xeon).", "r²SCAN+rVV10 single point, with a search for lower electronic states, 9 runs (104 to 109 atoms): 606 to 3,282 s each on 16 vCPUs (AMD EPYC, Intel Xeon).", "r²SCAN+rVV10 relaxation of a molecule in the DFT code, with the learned potential PET-MAD choosing the steps (5 atoms): 20 s on 8 vCPUs (AMD EPYC).", "r²SCAN+rVV10 single point of a molecule in the DFT code, with a search for lower electronic states (5 atoms): 20 s on 8 vCPUs (AMD EPYC).", "search for the step's paths with the learned potential PET-MAD and D3(BJ), 4 runs (109 atoms): 1,547 to 2,904 s each on 32 vCPUs (Intel Xeon).", "r²SCAN+rVV10 search for saddles and their ends in the DFT code, with the learned potential PET-MAD choosing the steps, 2 runs (109 atoms): 926 to 4,066 s each on 32 vCPUs (AMD EPYC).", "rev-vdW-DF2 single point of a molecule in the DFT code, with a search for lower electronic states (5 atoms): 15 s on 8 vCPUs (AMD EPYC).", "optB88-vdW single point of a molecule in the DFT code, with a search for lower electronic states (5 atoms): 12 s on 8 vCPUs (AMD EPYC).", "RPBE single point of a molecule in the DFT code, with a search for lower electronic states (5 atoms): 9 s on 8 vCPUs (AMD EPYC).", "rev-vdW-DF2 single point, with a search for lower electronic states, 3 runs (104 to 109 atoms): 348 to 1,422 s each on 16 vCPUs (AMD EPYC, Intel Xeon).", "optB88-vdW single point, with a search for lower electronic states, 3 runs (104 to 109 atoms): 336 to 566 s each on 16 vCPUs (AMD EPYC, Intel Xeon).", "RPBE single point, with a search for lower electronic states, 3 runs (104 to 109 atoms): 384 to 488 s each on 16 vCPUs (AMD EPYC).", "rev-vdW-DF2 single points on 3 structures in the DFT code, with a search for lower electronic states, 2 runs (109 atoms): 2,973 to 4,291 s each on 16 vCPUs (Intel Xeon).", "optB88-vdW single points on 3 structures in the DFT code, with a search for lower electronic states, 2 runs (109 atoms): 1,064 to 3,871 s each on 16 vCPUs (AMD EPYC, Intel Xeon).", "RPBE single points on 3 structures in the DFT code, with a search for lower electronic states, 2 runs (109 atoms): 1,077 to 1,710 s each on 16 vCPUs (AMD EPYC).", "r²SCAN+rVV10 force constants by finite differences in the DFT code, 10 runs (104 to 109 atoms): 436 to 3,913 s each on 16 vCPUs (AMD EPYC, Intel Xeon).", "r²SCAN+rVV10 force constants by finite differences in the DFT code (5 atoms): 75 s on 8 vCPUs (AMD EPYC)."]}